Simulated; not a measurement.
{"formula": "La6Sn2SbTe3", "space_group": "C2/m", "property": "Bader charges", "method": {"name": "r²SCAN+rVV10, with Bader's analysis of the density", "program": "our DFT code", "known_error": "In our tests on over 100 crystals, our DFT code's and VASP's mean charges of an element differed by 0.01 e in the median, and by about 0.3 e at most, in perchlorates, where our DFT code's match a calculation with all the electrons."}, "notes": ["A Bader charge is not an oxidation state: in a salt it's usually smaller, and in an alloy it also counts how the atoms share the space.", "Our own script averages the atoms' charges, and gives any maximum of the density on a bond between two like atoms of a non-metal or metalloid to those atoms.", "Electrons between the atoms, as in an electride, count as an atom's unless the density has a maximum there.", "The values leave out spin–orbit coupling."], "structure": {"cell": {"a": 20.114, "b": 4.617, "c": 9.237, "beta": 103.17}, "sites": [["La", "4i", 0.1652, 0, 0.0908], ["La", "4i", 0.1692, 0, 0.577], ["La", "4i", 0.4966, 0, 0.754], ["Sn", "4i", 0.3338, 0, 0.6679], ["Sb", "2a", 0, 0, 0], ["Te", "2c", 0, 0, 0.5], ["Te", "4i", 0.3344, 0, 0.1665]], "relaxed_in": "r²SCAN+rVV10", "starting_structure": "a calculated one from the Alexandria database"}, "values": {"mean_charges_e": {"La": 1.55, "Sn": -1.78, "Sb": -1.66, "Te": -1.35}, "mean_basin_volumes_Å3": {"La": 25.0, "Sn": 44.9, "Sb": 44.5, "Te": 44.5}}, "ground_state": {"method": "r²SCAN+rVV10", "program": "our DFT code", "energy_above_hull_meV_per_atom": 5, "magnetic_order": "none"}, "run_times": {"this_property": ["Our DFT code, r²SCAN+rVV10 single point with Bader charges (12 atoms, 240 k-points): 31 s on 16 vCPUs (AMD EPYC)."]}}